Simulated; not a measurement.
{"formula": "Ba3PbCl8", "space_group": "I4/mmm", "property": "band gap", "method": {"name": "HSE06, without phonons or spin–orbit coupling, but for the values that name the coupling", "program": "dft", "known_error": "In our tests on ten halides of Tl or Pb, HSE06 without spin–orbit coupling missed the measured gap by 0.3 eV on average, either way."}, "notes": ["The change that spin–orbit coupling makes to the gap is from HSE06 made self-consistent with it.", "In our tests on five halides of Tl or Pb, HSE06's gap with the coupling was 0.4 to 1.0 eV narrower than the measured one.", "Coordinates of k are in the reciprocal axes of the conventional cell."], "values": {"band_gap_eV": 5.49, "gap_type": "indirect", "valence_top_at": "zone-boundary point k = (0.5, 0.5, 0.5)", "conduction_bottom_at": "zone-boundary point k = (0.5, 0, 0.5)", "least_direct_gap_eV": 5.76, "least_direct_gap_at": "zone-boundary point k = (0.5, 0, 0.5)", "band_gap_with_spin_orbit_eV": 4.65, "least_direct_gap_with_spin_orbit_eV": 4.89}, "structure": {"cell": {"a": 7.208, "c": 14.403}, "sites": [["Ba", "2a", 0, 0, 0], ["Ba", "4d", 0, 0.5, 0.25], ["Pb", "2b", 0, 0, 0.5], ["Cl", "16m", 0.2442, 0.2442, 0.3776]], "relaxed_in": "r²SCAN+rVV10", "starting_structure": "a calculated one, made by putting other elements into a structure from the Materials Project or the Crystallography Open Database and relaxing it with the learned potential PET-OMat"}, "ground_state": {"method": "r²SCAN+rVV10", "program": "dft", "energy_above_hull_meV_per_atom": 26, "band_gap_eV": 4.81, "band_gap_with_spin_orbit_eV": 4.0, "magnetic_order": "none"}, "run_times": {"this_property": ["HSE06 single point with band energies, 2 runs (12 atoms, 16 k-points): 18 s (bands at 3 k-points) and 20 s (bands at 5 k-points) on 16 vCPUs (Intel Xeon).", "HSE06+SOC single point with band energies (12 atoms, 16 k-points, bands at 3 k-points): 79 s on 16 vCPUs (AMD EPYC).", "Together these used 31 vCPU-minutes."]}}